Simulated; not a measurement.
{"material": "amorphous Si₆₆C₃₄ at 2.531 g/cm³", "nominal_atomic_percent": {"C": 34.0, "Si": 66.0}, "how_its_cells_were_made": "Learned potentials (NEPs) cooled 6 melts of about 100 atoms (starting temperature 3100 to 3700 K) at 7.1 to 110 K/ps, at the stated density. Of several coolings of each, the amorphous one of lowest energy was annealed by the learned potential PET-MAD. The amorphous ones were 1 from NEP89 and 5 from the NEP fitted to PBEsol. VASP, in r²SCAN+rVV10 without spin, then relaxed each glass's atoms at 0 K. Springs hindered gas molecules from forming while it was hot. The density is an input. So fast a quench leaves far more dangling bonds than a real film has, and the composition may really crystallise or unmix.", "cell": "Number 1 of 6. One cell's values scatter about the glass's.", "atoms_in_the_cell": {"C": 34, "Si": 66}, "structure": {"method": "A learned potential's quench, last relaxed in r²SCAN+rVV10 by our DFT code.", "cubic_cell_side_angstrom": 11.406, "positions_angstrom": {"C": [[4.55, 3.81, 9.43], [6.02, 4.38, 5.72], [7.42, 4.41, 10.77], [4.27, 5.79, 3.5], [1.64, 4.38, 9.06], [0.05, 6.18, 5.51], [1.32, 8.15, 4.16], [4.9, 8.68, 10.41], [11.35, 8.96, 1.23], [0.85, 0.64, 1.66], [7.2, 7.07, 4.63], [7.53, 3.23, 8.1], [9.28, 8.56, 5.77], [3.06, 6.59, 9.2], [10.64, 3.69, 7.18], [8.63, 5.93, 7.01], [5.37, 3.09, 0.88], [2.85, 4.79, 0.48], [8.49, 9.2, 2.64], [9.74, 4.38, 1.29], [5.6, 8.21, 2.2], [2.77, 7.61, 1.37], [9.06, 4.41, 4.49], [1.66, 8.95, 9.93], [9.95, 4.99, 9.51], [8.17, 7.46, 0.42], [5.94, 6.1, 8.36], [7.66, 2.48, 2.83], [5.28, 6.14, 11.35], [9.88, 6.87, 2.98], [11.35, 6.89, 8.22], [0.41, 6.36, 11.21], [7.1, 5.39, 2.26], [1.07, 5.31, 2.77]], "Si": [[3.98, 6.92, 5.06], [0.79, 9.91, 4.63], [2.97, 2.56, 4.37], [8.76, 7.94, 4.01], [3.34, 4.9, 8.38], [7.17, 8.81, 1.38], [2.54, 1.59, 2.05], [6.22, 11.34, 8.82], [0.77, 10.25, 2.26], [6.9, 2.66, 11.3], [7.71, 5.44, 5.43], [4.68, 8.99, 3.74], [1.98, 5.63, 10.43], [6.37, 4.36, 9.12], [4.97, 5.57, 6.77], [0.89, 3.63, 3.82], [5.65, 0.63, 6.53], [1.74, 7.21, 5.78], [10.27, 10.18, 5.9], [9.24, 4.09, 10.89], [2.81, 5.83, 2.11], [8.94, 5.27, 2.75], [10.21, 7.02, 6.65], [1.2, 8.0, 0.31], [4.51, 4.41, 11.28], [7.08, 0.96, 1.83], [9.73, 8.17, 1.61], [4.36, 0.41, 10.2], [0.28, 10.24, 9.88], [7.34, 8.43, 6.05], [8.36, 2.62, 4.58], [0.14, 4.92, 1.14], [7.63, 1.69, 9.31], [1.75, 3.28, 0.56], [4.53, 7.71, 0.73], [11.12, 1.66, 2.83], [9.04, 4.37, 7.95], [6.65, 9.58, 10.41], [2.1, 10.76, 6.64], [9.79, 1.81, 10.24], [0.17, 6.71, 3.72], [0.3, 0.69, 11.2], [8.07, 10.85, 3.31], [4.84, 6.94, 9.69], [2.52, 8.83, 2.81], [10.48, 6.74, 9.86], [0.06, 4.94, 8.37], [6.81, 2.76, 6.38], [6.29, 3.7, 2.44], [7.07, 5.9, 0.46], [11.06, 2.08, 8.21], [6.3, 10.33, 4.95], [4.84, 4.09, 4.17], [8.46, 8.03, 10.03], [0.02, 11.18, 7.71], [3.4, 1.33, 6.53], [9.74, 0.65, 4.48], [3.65, 2.17, 8.94], [6.03, 6.64, 3.17], [1.69, 7.69, 8.35], [10.79, 4.39, 5.42], [9.23, 2.61, 1.75], [7.48, 7.06, 8.02], [1.5, 2.56, 9.62], [4.72, 1.3, 1.04], [3.42, 9.72, 9.76]]}}, "density": {"method": "It's an input.", "g_per_cm3": 2.53}, "pressure": {"method": "The static pressure at that density, in r²SCAN+rVV10 by our DFT code.", "known_error": "It was within 1.5 GPa of VASP's in 19 films. It depends on the quench, and isn't a prediction of a deposited film's stress.", "gpa": -4.0}, "thermal_conductivity": {"method": "Calculated by the harmonic theory of Allen and Feldman, in r²SCAN+rVV10 without spin, by our plane-wave PAW DFT code. That relaxed the cell's atoms again at its volume, to 0.003 eV/Å, and found its force constants by perturbation theory, at 500 eV and the k-point (¼, ¼, ¼). They were interpolated to 4×4×4 wavevectors. The long-ranged forces of the Born charges are left out in this cell, where the filled and empty levels at that k-point, which may be a defect's, lie within 0.5 eV, and the levels there are smeared by 0.05 eV. A mode's diffusivity sums its couplings to the others by the heat flux, and we gave that sum's delta function a Gaussian's standard deviation of 1.4 meV, which is four spacings of the lower half of the modes. The modes have Bose–Einstein statistics, and the structure is frozen at every temperature. Anharmonicity, the long free paths of sound waves, any electrons' heat and a film's interfaces are left out.", "known_error": "It failed its check, and can read far too low. For 17 films of silicon nitride, silicon and carbon at room temperature, it gave a median 0.7 of the measured value, and 0.4 to 1.0 for eight in ten. It told them apart no better than one constant does. Hydrogenated silicon came out at a third of the measured value, and a bulk diamond-like carbon at under a tenth. Three carbon films read 0.8 to 1.5 at room temperature, and 0.4 to 0.9 at 100 K.", "cautions": ["Some of these results are doubtful; see the notes after them."], "at_300_k_w_per_m_k": 0.925, "along_x_y_and_z_at_300_k_w_per_m_k": [1.07, 0.726, 0.98], "by_temperature_w_per_m_k": {"100 K": 0.429, "150 K": 0.64, "200 K": 0.777, "250 K": 0.866, "300 K": 0.925, "400 K": 0.993, "500 K": 1.03, "600 K": 1.05}, "notes_on_the_results": {"cautions": ["In this cell, halving or doubling the Gaussian changes the value at 100 K by 17%."]}}, "run_times": ["r²SCAN+rVV10 relaxation, perturbation theory and Allen–Feldman sums in our DFT code (100 atoms): 514 s on 16 vCPUs (AMD EPYC)."]}